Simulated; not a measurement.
{"formula": "YPtAuGa2", "space_group": "P4/nmm", "property": "electric field gradients and quadrupole couplings", "method": {"name": "r²SCAN", "program": "our DFT code", "known_error": "In our tests on 74 crystals, 83 quadrupole couplings of various elements lay typically 10% from the measured ones, and within 25% four times in five, though small ones can be far off."}, "notes": ["The gradients are for atoms at rest. Vzz is the tensor's principal value of largest size. A coupling is the size of eQVzz/h, for the isotope's tabulated quadrupole moment Q (Stone, IAEA, INDC(NDS)-0833, 2021). A site's number counts its element's sites in the structure's order. The gradients are calculated with harder PAW data than usual, which can change the gradients at elements other than Au by about a tenth.", "Spin–orbit coupling is left out, which can move the gradients at and beside Pt and Au. In our tests it moved some heavy elements' by next to nothing, and Bi's in Bi₂Se₃ by over half.", "The gradient at Pt is what is left of large parts that cancel. In our repeats of gradients over 0.3 × 10²¹ V/m² that passed our other checks, our DFT code's and VASP's sizes differed by over a quarter at 3 of 36 sites of Pd and 12 of 55 of Pt."], "caution": "Some of these results are doubtful; see the notes after them.", "structure": {"origin_choice": 2, "cell": {"a": 4.26, "c": 10.482}, "sites": [["Y", "2c", 0.25, 0.25, 0.2614], ["Pt", "2c", 0.25, 0.25, 0.6293], ["Au", "2a", 0.75, 0.25, 0], ["Ga", "2b", 0.75, 0.25, 0.5], ["Ga", "2c", 0.25, 0.25, 0.8591]], "relaxed_in": "r²SCAN", "starting_structure": "a calculated one from the Open Quantum Materials Database"}, "values": {"sites": {"Y": {"Vzz_1e21_V_per_m2": 4.96, "asymmetry": 0.0}, "Ga1": {"Vzz_1e21_V_per_m2": -1.88, "asymmetry": 0.0, "isotope": "69Ga", "quadrupole_coupling_size_MHz": 7.75, "highest_NQR_line_MHz": 3.88}, "Ga2": {"Vzz_1e21_V_per_m2": -3.63, "asymmetry": 0.0, "isotope": "69Ga", "quadrupole_coupling_size_MHz": 15.0, "highest_NQR_line_MHz": 7.5}}}, "ground_state": {"method": "r²SCAN", "program": "our DFT code", "energy_above_hull_meV_per_atom": 11, "magnetic_order": "none"}, "notes_on_the_results": {"notes": ["At Au, a coarser mesh of k-points changes the gradient by 24%.", "By Löwdin's projections, Au's d orbitals hold 9.60 electrons, and dxy + dx²−y² − (dxz + dyz)/2 − dz² is +0.02, with z along the axis of Vzz. These counts move charge from anions to cations, so they compare only between sites with like neighbours, and to about 0.03 electron. A positive imbalance makes Vzz more positive, but uneven p orbitals, which aren't counted, often outweigh it.", "At Y, Pt, Ga1 and Ga2, a coarser mesh of k-points may change the gradient by up to a quarter, or by 0.04 × 10²¹ V/m² where it is small."]}, "run_times": {"this_property": ["Our DFT code, r²SCAN single point with electric field gradients (10 atoms, 2,048 k-points, 800 eV cutoff): 57 s on 16 vCPUs (AMD EPYC).", "Our DFT code, r²SCAN single point with electric field gradients (10 atoms, 968 k-points, 800 eV cutoff): 1.8 min on 4 vCPUs (AMD EPYC).", "Our DFT code, r²SCAN single point (10 atoms, 486 k-points): 29 s on 4 vCPUs (AMD EPYC).", "Together these used 24 vCPU-minutes."]}}